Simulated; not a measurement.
{"formula": "Cu2MnSnSe3S", "space_group": "Cm", "property": "effective masses", "method": {"name": "r²SCAN without spin–orbit coupling or phonons, as the bare bands' conductivity masses, averaged over each edge's carriers at 300 K", "program": "The DFT code and BoltzTraP2 26.3.1", "known_error": "We have no test on magnets, whose masses depend strongly on the functional."}, "notes": ["A carrier's mass is the harmonic mean over directions.", "The distance to the next band is the least at one k-point, among the states within 0.1 eV of the edge.", "The masses are averaged over magnetic domains.", "Spin–orbit coupling on its heavy atoms can change the masses markedly.", "The moments are held in their order, which a real crystal may have lost at 300 K. Another order, even of nearly the same energy, can halve or double a heavy mass.", "The remaining notes are on the crystal's structure and ground state.", "r²SCAN can choose the wrong magnetic order, or give one to a crystal that really has none."], "caution": "Some of these results are doubtful; see the notes after them.", "values": {"electron_mass_mₑ": 0.14, "electron_masses_by_direction_mₑ": {"at 2° from c": 0.12, "along b": 0.14, "at 2° from the normal to the bc plane": 0.17}, "electron_density_of_states_mass_mₑ": 0.12, "effective_density_of_conduction_states_at_300_K_per_cm3": 1.1e+18, "distance_to_the_next_conduction_band_of_its_spin_eV": 1.18, "hole_mass_mₑ": 1.1, "hole_masses_by_direction_mₑ": {"at 9° from c": 0.69, "along b": 1.4, "at 9° from the normal to the bc plane": 1.9}, "hole_density_of_states_mass_mₑ": 1.7, "effective_density_of_valence_states_at_300_K_per_cm3": 5.6e+19, "distance_to_the_next_valence_band_of_its_spin_eV": 0.01}, "structure": {"cell": {"a": 8.043, "b": 8.057, "c": 6.906, "beta": 125.44}, "sites": [["Cu", "4b", 0, 0.2359, 0], ["Mn", "2a", 0.4776, 0, 0.4737], ["Sn", "2a", 0.9967, 0, 0.4867], ["Se", "2a", 0.604, 0, 0.211], ["Se", "4b", 0.1295, 0.2557, 0.7594], ["S", "2a", 0.1092, 0, 0.2205]], "relaxed_in": "r²SCAN", "starting_structure": "a calculated one from the Open Quantum Materials Database"}, "ground_state": {"method": "r²SCAN", "program": "dft", "energy_above_hull_meV_per_atom": 30, "magnetic_order": "antiferromagnetic"}, "notes_on_the_results": {"notes": ["The gap of these bands, 0.26 eV, is well under HSE06's, 0.97, but HSE06 can overstate the gaps of such compounds, so either may be the nearer.", "The real crystal may be a metal, without these band edges.", "The magnetic cell is twice as large as the crystal's primitive cell. That folds the bands, so the next band can be the same one, brought from another wavevector.", "The remaining notes are on the crystal's structure and ground state.", "Calculated moments can open a gap as narrow as this crystal's in one that is really a metal, as r²SCAN's do in TaSe₂, though a real gap may also be wider."]}, "run_times": {"this_property": ["r²SCAN single point with band energies, 5 runs (16 atoms, 252 k-points, spin-polarised): from 1.8 min (bands at 82 k-points) to 3.9 min (bands at 320 k-points) on 16 vCPUs (AMD EPYC), summing to 16 min.", "BoltzTraP2, band interpolation and Boltzmann transport (16 atoms, 8 bands, 614 irreducible k-points): 9 s on 4 vCPUs (AMD EPYC).", "Together these used 4.2 vCPU-hours."]}}